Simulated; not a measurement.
{"material": "amorphous Sc₂O₃", "defect": "interstitial O", "method": "These results are calculated by density functional theory, in the hybrid HSE06 unless a key names another functional. The film is modelled by 6 periodic cells, with no surface, which were chosen from 11 for a low energy and a wide gap. First the learned potential PET-MAD-S 1.6 quenched them from the melt at about 300 K/ps, with springs to keep hot anions from pairing. r²SCAN then aged each by keeping whichever of over 100 local disturbances lowered it, and r²SCAN+rVV10 relaxed it to zero stress. Plain r²SCAN then relaxed its atoms once more. Each site is a random hollow of a cell. The film only relaxes about the defect, and isn't melted or annealed with it. The search can move the defect by a bond or more, and to another place at each charge. Our plane-wave PAW DFT code relaxed each charge at fixed volume and spin, first in r²SCAN (500 eV) from distorted starts and from the neighbouring charges' structures, and then in HSE06 (450 eV) from the best of those, at Γ. Spin–orbit coupling and zero-point motion are left out. Charged cells have Kumagai and Oba's correction, and vertical levels that of Gake et al., both in our own code, with the film's dielectric constants from perturbation theory in r²SCAN, at Γ in one to three of its cells.", "known_error": "In our tests, mostly on vacancies, H and main-group guests in oxides and nitrides, a site's thermodynamic level in HSE06 moved by 0.05 eV in VASP at the same structures (root mean square), by 0.2 in a cell four times as large, and by 0.2 with 60% more starts, which moved a mean of six sites by 0.1. Most hardly moved, and a few by 1 eV or more. Those starts moved HSE06's vertical levels by 0.4 eV, and formation energies in both HSE06 and r²SCAN by 0.2, apart from two sites in Si₃N₄. Where we compared them, HSE06's gaps of such cells lay from about 1.5 eV under measured ones (SiO₂ and AlN) to about 1 over (Nb₂O₅), so whether a level near an edge is in a real film's gap isn't settled.", "check_against_measurements": "In HSE06, eleven vertical levels in amorphous oxides were 0.9 eV from measured absorption, photoemission and detrapping energies (root mean square), which misses our bar of 0.6, though an absorption also has the attraction that these leave out. The error in a change was 1.2 eV, against 2.1 for predicting none. HSE06's thermodynamic levels in two silicate glasses failed against redox potentials in melts: under 80% of pairs were in order, and changes were worse than predicting none. A melt compensates each charge and these cells don't, and the errors follow the defect's charge, by about 1 eV for each unit.", "definitions": "A level is the Fermi level at which two relaxed charges are equal in energy, whatever barrier lies between them. A vertical level keeps the atoms of its first charge, and has no attraction between electron and hole. Each method's edges are its own highest filled and lowest empty levels of the same cell with nothing added. They can be tail states, and they and the film's own traps can lie on the miscoordinated atoms that a fast quench leaves. U is the level at which a charge gains an electron less that at which it loses one. It is given only at sites where every carrier is on or beside the defect, so its mean needn't be the difference of the mean levels. A carrier counts as spread if under about half of it lies in a sphere of 15 atoms' volume. So small a cell can't hold a shallow, hydrogen-like state. A state with no unpaired electron is spin-restricted. Each method has its own state of each charge, which is the lowest that it found, except that one with a spread carrier has to be 0.7 eV lower to count, and one with a carrier trapped elsewhere 0.5 eV. Charges that weren't tried can be lower, as the film itself can trap further carriers. A bond is any contact within 0.45 Å of the covalent radii's sum that no third atom bridges at over 80°. Formation energies have the Fermi level at the method's own valence edge, and exchange atoms with O₂ molecules. They leave out what the glass itself gained, where undoing the defect shows a gain. An atom's spin or share is that in its Voronoi cell.", "charges_tried": ["+1", "0", "−1", "−2"], "site": "5 of 6", "place_angstrom": [1.98, 4.52, 0.59], "the_host_cells_atoms_by_number_of_bonds_in_r2scan": {"O": {"3": 8, "4": 53, "5": 2}, "Sc": {"5": 11, "6": 26, "7": 5}}, "structure_before_relaxing_made_from_the_r2scan_host": {"lattice_angstrom": [[10.518, -0.123, 0.108], [-0.118, 10.982, 0.083], [0.105, 0.084, 10.846]], "positions_angstrom": {"O1": [6.5, -0.03, 3.46], "O2": [6.84, 2.67, 5.05], "O3": [3.23, 4.29, 2.77], "O4": [3.95, -0.95, 3.33], "O5": [5.04, 7.86, 0.3], "O6": [5.99, 0.11, 6.39], "O7": [1.18, 1.28, 5.27], "O8": [9.23, 2.09, 10.16], "O9": [8.89, 8.97, 6.63], "O10": [5.4, 5.91, -1.46], "O11": [10.9, 10.58, 10.19], "O12": [6.25, -0.32, 0.74], "O13": [9.0, -0.37, 1.39], "O14": [6.27, 8.39, 5.98], "O15": [8.16, 3.49, 7.5], "O16": [5.26, 9.25, 8.31], "O17": [3.16, 1.71, 8.37], "O18": [5.86, 2.42, 2.44], "O19": [6.55, 3.13, 10.33], "O20": [8.63, 0.66, 7.03], "O21": [10.67, 5.75, 2.15], "O22": [0.53, 10.8, 7.45], "O23": [5.48, 3.18, 7.77], "O24": [0.5, 2.74, 8.07], "O25": [7.52, 6.22, 3.82], "O26": [0.6, 2.98, 2.21], "O27": [2.74, 4.35, 7.74], "O28": [1.46, 2.12, 10.8], "O29": [7.48, 7.95, 8.78], "O30": [11.72, 0.1, 1.99], "O31": [9.42, 0.78, 4.06], "O32": [5.35, 4.83, 4.64], "O33": [3.49, 9.95, 0.95], "O34": [5.79, 8.33, 3.07], "O35": [3.35, 1.62, 3.09], "O36": [3.02, 10.1, 9.26], "O37": [5.55, 5.5, 1.45], "O38": [8.7, 8.67, 3.5], "O39": [9.23, 3.96, 4.58], "O40": [8.34, 5.58, 9.3], "O41": [8.46, 2.61, 1.83], "O42": [0.13, 5.57, 7.64], "O43": [3.38, 10.1, 5.92], "O44": [1.27, 3.91, 5.24], "O45": [11.55, 6.57, 4.77], "O46": [8.19, 5.34, 1.13], "O47": [3.52, 7.18, 3.81], "O48": [-0.1, 8.02, 9.47], "O49": [8.73, 6.26, 6.18], "O50": [6.28, 5.56, 6.9], "O51": [2.6, 6.85, 1.38], "O52": [7.87, 8.06, 0.92], "O53": [2.52, 6.78, 9.68], "O54": [5.7, 11.73, 9.17], "O55": [8.25, 10.55, 9.48], "O56": [1.39, 8.05, 7.1], "O57": [3.48, 4.03, 10.62], "O58": [3.83, 2.79, 5.69], "O59": [3.76, 6.68, 6.73], "O60": [0.93, 9.63, 4.45], "O61": [-0.04, 8.36, 1.3], "O62": [3.76, 12.43, 0.53], "O63": [0.44, 4.79, 10.35], "Sc64": [4.93, 9.73, 10.27], "Sc65": [2.27, 8.16, 5.33], "Sc66": [4.77, 0.51, 2.03], "Sc67": [1.0, 6.9, 11.03], "Sc68": [4.08, 6.03, 10.86], "Sc69": [-0.15, 9.83, 2.69], "Sc70": [2.46, 0.13, 4.19], "Sc71": [1.27, 9.39, 8.56], "Sc72": [10.0, 0.84, 8.66], "Sc73": [1.88, 3.52, 9.44], "Sc74": [7.03, 6.83, 10.56], "Sc75": [2.06, 2.59, 6.62], "Sc76": [2.07, 5.88, 3.12], "Sc77": [4.53, 3.13, 3.89], "Sc78": [4.14, 10.96, 7.67], "Sc79": [3.9, 8.4, 2.1], "Sc80": [8.91, 6.89, 2.31], "Sc81": [9.2, 7.08, 8.05], "Sc82": [5.51, 6.31, 3.33], "Sc83": [9.27, 9.21, -0.13], "Sc84": [2.1, 6.3, 7.84], "Sc85": [7.44, 4.71, 5.33], "Sc86": [7.19, 9.55, 2.24], "Sc87": [7.39, 1.07, 10.39], "Sc88": [6.74, 4.52, 8.58], "Sc89": [9.63, 4.0, 8.81], "Sc90": [10.09, -0.31, 5.8], "Sc91": [7.99, 7.82, 5.19], "Sc92": [4.67, 2.43, 9.55], "Sc93": [5.48, 7.33, 7.62], "Sc94": [4.44, 4.57, 6.56], "Sc95": [2.24, 11.23, 10.89], "Sc96": [7.3, 9.84, 7.71], "Sc97": [10.63, 2.53, 4.25], "Sc98": [6.94, 1.9, 6.86], "Sc99": [2.62, 2.8, 1.51], "Sc100": [7.62, 1.66, 3.51], "Sc101": [6.74, 3.82, 1.28], "Sc102": [9.84, 4.16, 1.33], "Sc103": [5.27, 9.84, 4.9], "Sc104": [-0.06, 5.33, 5.59], "Sc105": [-0.33, 1.41, 0.99], "O106": [1.98, 4.52, 0.59]}}, "gap_in_hse06_ev": 5.32, "gap_in_r2scan_ev": 4.04, "levels": [{"charges": "+1/0", "above_valence_edge_in_hse06_ev": 0.96, "below_conduction_edge_in_hse06_ev": 4.36, "above_valence_edge_in_r2scan_ev": 0.2}, {"charges": "0/−1", "above_valence_edge_in_hse06_ev": 2.33, "below_conduction_edge_in_hse06_ev": 2.99, "above_valence_edge_in_r2scan_ev": 1.24}, {"charges": "−1/−2", "above_valence_edge_in_hse06_ev": 1.23, "below_conduction_edge_in_hse06_ev": 4.09, "above_valence_edge_in_r2scan_ev": 0.63}, {"charges": "0/−2", "above_valence_edge_in_hse06_ev": 1.78, "below_conduction_edge_in_hse06_ev": 3.54, "above_valence_edge_in_r2scan_ev": 0.94}], "vertical_levels": [{"from_charge": "+1", "to_charge": "0", "above_valence_edge_in_hse06_ev": 2.61, "below_conduction_edge_in_hse06_ev": 2.71}, {"from_charge": "0", "to_charge": "+1", "above_valence_edge_in_hse06_ev": -0.39, "below_conduction_edge_in_hse06_ev": 5.71, "notes_on_hse06": ["Here it lies within the valence band."]}, {"from_charge": "−1", "to_charge": "−2", "above_valence_edge_in_hse06_ev": 3.11, "below_conduction_edge_in_hse06_ev": 2.21}, {"from_charge": "−2", "to_charge": "−1", "above_valence_edge_in_hse06_ev": 0.01, "below_conduction_edge_in_hse06_ev": 5.31}], "u_by_charge_in_hse06_ev": {"0": 1.37, "−1": -1.1}, "states_in_hse06": [{"charge": "+1", "unpaired_electrons": 1, "carriers": "on or beside the defect", "lowest_of_the_charges_tried_at_fermi_levels": "below 0.96 eV", "formation_energy_in_hse06_ev": -0.18, "formation_energy_in_r2scan_ev": 0.43, "correction_included_in_hse06_ev": 0.15, "bonds_of_the_added_O": "O at 1.31, Sc at 2.28, Sc at 2.36 Å", "O_atoms_that_moved_over_1.2_angstrom_and_may_have_moved_the_defect": 1, "new_bonds_between_anions": ["O63–O106 at 1.31 Å"], "atoms_with_most_spin": [{"atom": "O63", "spin": 0.52, "from_the_added_atom_angstrom": 1.3, "bonds": "O at 1.31, Sc at 2.24, Sc at 2.31 Å"}, {"atom": "O106", "spin": 0.4}], "other_minima": [{"uncorrected_energy_over_this_in_hse06_ev": 0.29, "unpaired_electrons": 1}], "unpaired_electrons_tried_in_either_method": [1, 3], "starts": {"HSE06": 3, "r²SCAN": 19}, "largest_force_ev_per_angstrom": 0.015, "relaxed_positions_of_atoms_that_moved_over_0.15_angstrom": {"O2": [6.99, 2.68, 5.06], "O8": [9.16, 1.99, 10.06], "O13": [8.92, -0.25, 1.33], "O21": [10.69, 5.93, 2.21], "O39": [9.31, 4.05, 4.31], "O44": [1.14, 3.79, 5.34], "O45": [11.69, 6.47, 4.91], "O46": [8.11, 5.38, 1.36], "O61": [-0.06, 8.53, 1.35], "O63": [-0.22, 4.43, 10.77], "Sc65": [2.4, 8.06, 5.45], "Sc67": [1.07, 7.13, 11.19], "Sc69": [-0.24, 10.03, 2.74], "Sc73": [2.07, 3.29, 9.29], "Sc80": [8.9, 7.07, 2.29], "Sc97": [10.67, 2.39, 4.3], "Sc102": [9.57, 4.26, 2.26], "Sc105": [-0.41, 1.59, 0.93], "O106": [0.8, 4.91, -0.41]}}, {"charge": "0", "unpaired_electrons": 0, "carriers": "on or beside the defect", "lowest_of_the_charges_tried_at_fermi_levels": "above 0.96 eV and below 1.78 eV", "formation_energy_in_hse06_ev": 0.78, "formation_energy_in_r2scan_ev": 0.63, "bonds_of_the_added_O": "O at 1.44, Sc at 2.15, Sc at 2.17, Sc at 2.18 Å", "new_bonds_between_anions": ["O57–O106 at 1.43 Å"], "other_minima": [{"uncorrected_energy_over_this_in_hse06_ev": 0.07, "unpaired_electrons": 0}], "unpaired_electrons_tried_in_either_method": [0, 2], "starts": {"HSE06": 3, "r²SCAN": 29}, "largest_force_ev_per_angstrom": 0.013, "relaxed_positions_of_atoms_that_moved_over_0.15_angstrom": {"O3": [3.03, 4.23, 3.01], "O17": [3.13, 1.62, 8.65], "O26": [0.47, 2.98, 2.28], "O30": [11.68, 0.21, 2.35], "O31": [9.28, 0.85, 4.23], "O33": [3.53, 10.11, 0.84], "O36": [3.11, 10.01, 9.15], "O44": [1.09, 3.83, 5.4], "O57": [3.87, 4.19, 10.11], "O62": [3.77, 12.65, 0.58], "Sc68": [4.13, 6.2, 10.85], "Sc70": [2.34, 0.14, 4.06], "Sc74": [7.15, 6.88, 10.46], "Sc78": [4.2, 10.83, 7.59], "Sc92": [4.82, 2.34, 9.54], "Sc95": [2.43, 11.42, 10.54], "Sc99": [2.47, 2.71, 1.76], "O106": [2.88, 4.31, 0.38]}}, {"charge": "−1", "unpaired_electrons": 1, "carriers": "on or beside the defect", "formation_energy_in_hse06_ev": 3.11, "formation_energy_in_r2scan_ev": 1.87, "correction_included_in_hse06_ev": 0.03, "bonds_of_the_added_O": "Sc at 2.10, Sc at 2.11, Sc at 2.37, Sc at 2.48 Å", "O_atoms_that_moved_over_1.2_angstrom_and_may_have_moved_the_defect": 1, "atoms_with_most_spin": [{"atom": "O63", "spin": 0.5, "from_the_added_atom_angstrom": 2.2, "bonds": "Sc at 2.08, Sc at 2.13, Sc at 2.13 Å"}, {"atom": "O106", "spin": 0.43}], "other_minima": [{"uncorrected_energy_over_this_in_hse06_ev": 0.23, "unpaired_electrons": 1}], "unpaired_electrons_tried_in_either_method": [1], "starts": {"HSE06": 3, "r²SCAN": 27}, "largest_force_ev_per_angstrom": 0.019, "relaxed_positions_of_atoms_that_moved_over_0.15_angstrom": {"O2": [6.7, 2.66, 5.12], "O3": [3.26, 4.43, 2.82], "O7": [1.29, 1.08, 5.27], "O13": [9.1, -0.48, 1.43], "O21": [10.38, 5.83, 3.32], "O26": [0.58, 2.66, 2.51], "O30": [11.77, -0.08, 2.06], "O31": [9.28, 0.63, 4.3], "O37": [5.68, 5.52, 1.34], "O39": [9.03, 3.72, 4.29], "O42": [0.02, 5.57, 7.51], "O43": [3.53, 9.87, 6.03], "O44": [0.87, 3.67, 5.52], "O45": [12.11, 6.21, 5.2], "O46": [8.42, 5.21, 1.32], "O53": [2.54, 6.9, 9.58], "O58": [3.72, 2.9, 5.65], "O60": [0.93, 9.49, 4.4], "O61": [-0.08, 8.1, 1.33], "O63": [0.62, 4.92, 9.89], "Sc65": [2.49, 8.09, 5.48], "Sc67": [1.05, 6.74, 10.92], "Sc69": [-0.14, 9.62, 2.66], "Sc70": [2.3, 0.15, 3.78], "Sc84": [1.98, 6.23, 7.77], "Sc90": [10.21, -0.56, 5.82], "Sc97": [10.5, 2.24, 4.49], "Sc99": [2.5, 3.04, 1.51], "Sc102": [9.82, 4.13, 2.31], "Sc104": [-0.09, 5.36, 5.33], "O106": [1.03, 4.86, 1.15]}}, {"charge": "−2", "unpaired_electrons": 0, "lowest_of_the_charges_tried_at_fermi_levels": "above 1.78 eV", "formation_energy_in_hse06_ev": 4.34, "formation_energy_in_r2scan_ev": 2.5, "correction_included_in_hse06_ev": 0.19, "bonds_of_the_added_O": "Sc at 2.06, Sc at 2.11, Sc at 2.16, Sc at 2.20 Å", "O_atoms_that_moved_over_1.2_angstrom_and_may_have_moved_the_defect": 2, "unpaired_electrons_tried_in_either_method": [0], "starts": {"HSE06": 2, "r²SCAN": 14}, "largest_force_ev_per_angstrom": 0.013, "relaxed_positions_of_atoms_that_moved_over_0.15_angstrom": {"O2": [6.67, 2.65, 5.1], "O3": [3.44, 4.47, 2.82], "O7": [1.29, 1.08, 5.29], "O8": [9.24, 1.86, 10.23], "O13": [9.12, -0.51, 1.45], "O20": [8.54, 0.64, 7.21], "O21": [10.29, 5.88, 3.35], "O22": [0.51, 10.63, 7.53], "O25": [7.36, 6.2, 3.79], "O26": [0.59, 2.61, 2.58], "O28": [1.43, 2.17, 10.96], "O29": [7.42, 7.88, 8.66], "O30": [11.78, -0.11, 2.06], "O31": [9.25, 0.64, 4.38], "O35": [3.35, 1.75, 3.01], "O37": [5.76, 5.53, 1.28], "O39": [9.03, 3.73, 4.31], "O41": [8.53, 2.47, 1.88], "O42": [-0.03, 5.65, 7.36], "O43": [3.52, 9.84, 6.04], "O44": [0.86, 3.69, 5.54], "O45": [12.12, 6.19, 5.13], "O46": [8.52, 5.17, 1.28], "O49": [8.66, 6.23, 6.01], "O51": [2.68, 7.0, 1.36], "O53": [2.55, 6.96, 9.64], "O55": [8.24, 10.37, 9.54], "O58": [3.72, 2.91, 5.65], "O61": [-0.07, 8.04, 1.3], "O63": [0.73, 4.99, 9.67], "Sc65": [2.57, 7.97, 5.55], "Sc67": [1.06, 6.61, 10.96], "Sc69": [-0.12, 9.55, 2.63], "Sc70": [2.28, 0.16, 3.77], "Sc71": [1.34, 9.26, 8.66], "Sc82": [5.41, 6.25, 3.22], "Sc84": [1.89, 6.17, 7.91], "Sc89": [9.72, 4.1, 8.63], "Sc90": [10.25, -0.6, 5.8], "Sc91": [7.86, 7.78, 5.12], "Sc97": [10.47, 2.24, 4.54], "Sc99": [2.49, 3.12, 1.56], "Sc101": [6.95, 3.8, 1.21], "Sc102": [9.89, 4.14, 2.35], "Sc104": [-0.11, 5.4, 5.29], "O106": [1.17, 4.87, 1.42]}}]}